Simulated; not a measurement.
{"formula": "Ba3Au4P2", "space_group": "C2/m", "property": "plasma frequency and Fermi velocity", "method": {"name": "r²SCAN+rVV10", "program": "The DFT code and BoltzTraP2 26.3.1", "known_error": "In our tests on 28 metals, its plasma frequencies missed the measured ones by 13% in the median and were mostly too high, most of all in the magnets Fe and FeSn, at 1.7 and 2.6 times the measured."}, "notes": ["BoltzTraP2 interpolated the bands from 770 irreducible k-points. The sums over the Fermi surface are at 300 K, without spin–orbit coupling. The plasma frequency is Drude's, unscreened. All electrons are taken to have one mean free path λ, which isn't calculated. Correlations that make electrons heavier are left out."], "structure": {"cell": {"a": 11.875, "b": 4.476, "c": 9.079, "beta": 102.62}, "sites": [["Ba", "2a", 0, 0, 0], ["Ba", "4i", 0.3349, 0, 0.3372], ["Au", "4i", 0.0591, 0, 0.3784], ["Au", "4i", 0.2841, 0, 0.9295], ["P", "4i", 0.3929, 0, 0.7166]], "relaxed_in": "r²SCAN+rVV10", "starting_structure": "a calculated one from the Alexandria database"}, "values": {"plasma_frequency_eV": 3.36, "rms_fermi_velocity_1e5_m_per_s": 7.82, "resistivity_times_mean_free_path_1e-16_ohm_m2": 35.0, "lowest_plasma_frequency_eV": 0.69, "highest_plasma_frequency_eV": 4.57, "resistivity_times_mean_free_path_along_best_axis_1e-16_ohm_m2": 20.2, "resistivity_times_mean_free_path_along_worst_axis_1e-16_ohm_m2": 729}, "ground_state": {"method": "r²SCAN+rVV10", "program": "dft", "energy_above_hull_meV_per_atom": 28, "magnetic_order": "none"}, "notes_on_the_results": {"notes": ["The plasma frequency is 4.57 eV at 16° from [10−1], 3.53 along b and 0.69 along [101], with a root mean square of 3.36. On their own k-mesh, these sums have 0.18 states per eV and atom at the Fermi level.", "The resistivity times λ is 20.2 × 10⁻¹⁶ Ω m² at 16° from [10−1], 28.8 along b and 729 along [101], with a harmonic mean of 35.0."]}, "run_times": {"this_property": ["r²SCAN+rVV10 single point with band energies, 5 runs (9 atoms, 200 k-points): from 13 s (bands at 112 k-points) to 29 s (bands at 320 k-points) on 16 vCPUs (AMD EPYC), summing to 1.8 min.", "BoltzTraP2, band interpolation and Boltzmann transport, 3 runs (9 atoms, 3 bands): from 3 s (112 irreducible k-points) to 5 s (770 irreducible k-points) on 4 vCPUs (AMD EPYC), summing to 11 s.", "Together these used 29 vCPU-minutes."]}}